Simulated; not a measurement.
{"reaction": "Ga(iPr)3 + NH3 → Ga(iPr)2(NH2) + C3H8", "what": "Exchange of iPr in triisopropylgallium with NH3, in the gas", "ligands": {"iPr": "isopropyl", "NH2": "amido"}, "about": "Each species is calculated as one uncharged molecule in vacuum, in its lowest form found, whatever its form in a real solid, liquid or vapour. Molecules are chosen to fill series, and some have never been made.", "series": ["Exchange of X in GaX3 with NH3, in the gas", "Exchange of iPr in Ga(iPr)3 with a co-reactant, in the gas"], "method": {"program": "The DFT code, in Gaussian basis sets, with all electrons and scalar relativity (X2C).", "structures": "Shapes, conformers and spins were searched with the learned potential OrbMol-v2. The lowest few of each spin were then relaxed in PBE0-D3(BJ), which also gave the harmonic vibrations. That used x2c-TZVPPall on C and H, and the energies' basis on other atoms.", "energies": "Single points on those structures, each with a search for lower electronic states, in x2c-TZVPPall (quadruple zeta from K on) with added diffuse functions, and with no counterpoise correction. Open shells are unrestricted, and so is a singlet where that lowers it. Each species has the spin that is lowest in ωB97M-V, which is the main method. ωB97M(2) is a double hybrid.", "CCSD(T)": "On restricted Hartree–Fock orbitals, in x2c-TZVPPall, plus MP2's change on going to x2c-QZVPPall with added diffuse functions. Hf to Hg instead have cc-pwCVTZ-PP and cc-pwCVQZ-PP, with core potentials. The valence is correlated, with any shells just under it, and the rest is frozen. It isn't extrapolated to a complete basis.", "thermal_terms": "An ideal gas at 1 bar, of rigid rotors with PBE0-D3(BJ)'s unscaled harmonic vibrations. The entropy of modes under about 100 cm⁻¹ is damped by Grimme's formula. Only one conformer counts, so entropies and free energies of floppy molecules are rough. All the methods share these terms, and the spin–orbit shift.", "charges_and_bond_orders": "Intrinsic charges and spin populations come from the DFT code's own form of intrinsic atomic orbitals, and bond orders are Wiberg–Mayer indices in similar orbitals.", "spin_orbit_coupling": "Only degenerate radicals' first-order lowering is counted, from their PBE0 orbitals, or for a free atom from the DFT code's built-in PBE atom."}, "check_against_measurements": "This reaction counts as unchecked, as the check had too few cases like it. On 30 measured exchange enthalpies (nearly all the mean, per ligand, of replacing all of a centre's halides, methyls or hydrides with HF or water), ωB97M-V is off by a mean of 5 kJ/mol (11%), and passes the marks that were set beforehand.", "check_of_the_search": "Of 139 random reactions that were searched again, with 2.5 times the effort and other random starts, 0 of 263 species and 2 of 32 saddles came out over 4 kJ/mol lower. The largest fall in a barrier was 41 kJ/mol (13%). The reaction enthalpies moved by a mean of 0.1 kJ/mol (0.04%). That leaves out 1 whose repeat hadn't ended.", "products_less_reactants": {"enthalpy_at_298_K_kJ_per_mol": {"ωB97M-V": -74.4, "PBE0-D3(BJ)": -72.4, "r²SCAN-D4": -78.9, "ωB97M(2)": -77.2, "CCSD(T)": -75.8}, "agreement": "The 5 values agree on its sign. They span 6 kJ/mol, or 9% of ωB97M-V's.", "its_parts_kJ_per_mol": {"ωB97M-V electronic energy": -76.3, "spin–orbit shift": 0.0, "PBE0-D3(BJ) zero-point energy": 5.6, "heating to 298 K": -3.8}, "PBE0-D3(BJ)_entropy_at_298_K_J_per_mol_K": 29, "ωB97M-V_Gibbs_energy_at_1_bar_kJ_per_mol": {"298 K": -83, "500 K": -91, "700 K": -99}, "D3(BJ)_dispersion's_part_of_PBE0's_value_kJ_per_mol": 9.9}, "barrier": {"path": "One step, in the reactant's spin, in which one molecule of the co-reactant binds to the centre, and passes a hydrogen to the leaving ligand's donor atom. No other mechanism was searched, and one may be faster. Any complex of the two reactants isn't calculated here. Where a Lewis acid meets a base such as NH3 or H2O, the barrier from their complex can be higher by 100 kJ/mol or more.", "search": "It's the lowest found in 32 tries with the learned potential OrbMol-v2, refined in PBE0-D3(BJ). Only the potential's own saddle, which lies close by, was followed downhill to both sides.", "check_against_measurements": "This kind of step is unchecked, as the check had no such case. A check on 9 measured activation energies (of β-hydride elimination from alkyls of B, Al and Ga, and of the decay of SiH4, Si2H6 and GeH4) missed its marks, as only 5 gave a saddle in PBE0. With ωB97M-V added for such saddles, 9 of the same cases give one, and ωB97M-V is off by a mean of 10 kJ/mol (6.3%), and most on Si2H6, whose saddle lies under its products. Its changes between like molecules are 83% off, and too few are clear for a verdict.", "from_the_separate_reactants_to_the_saddle_without_tunnelling": {"enthalpy_at_298_K_kJ_per_mol": {"ωB97M-V": 61.1, "PBE0-D3(BJ)": 48.7, "r²SCAN-D4": 41.9, "ωB97M(2)": 61.8, "CCSD(T)": 61.2}, "agreement": "The 5 values agree on its sign. They span 20 kJ/mol, or 33% of ωB97M-V's.", "its_parts_kJ_per_mol": {"ωB97M-V electronic energy": 68.6, "spin–orbit shift": 0.0, "PBE0-D3(BJ) zero-point energy": -2.4, "heating to 298 K": -5.1}, "PBE0-D3(BJ)_entropy_at_298_K_J_per_mol_K": -154, "ωB97M-V_Gibbs_energy_at_1_bar_kJ_per_mol": {"298 K": 107, "500 K": 138, "700 K": 168}, "D3(BJ)_dispersion's_part_of_PBE0's_value_kJ_per_mol": -13.0}, "saddle_in_PBE0-D3(BJ)": {"imaginary_wavenumber_cm⁻¹": 1508, "breaking": [{"bond": "N–H", "length_Å": 1.312, "order": 0.42}, {"bond": "Ga–C", "length_Å": 2.273, "order": 0.37}], "forming": [{"bond": "C–H", "length_Å": 1.437, "order": 0.35}, {"bond": "Ga–N", "length_Å": 2.012, "order": 0.56}], "moving_hydrogen's_intrinsic_charge_e": 0.28, "centre's_intrinsic_charge_e": 0.84, "atoms_Å": "Ga 0.000 0.000 0.000; C -2.850 -0.222 0.562; C -1.506 -0.770 1.023; C -1.309 -0.560 2.521; H -3.034 -0.418 -0.498; H -2.914 0.860 0.710; H -3.679 -0.669 1.124; H -1.488 -1.848 0.824; H -1.321 0.502 2.781; H -2.107 -1.040 3.099; H -0.359 -0.971 2.875; C 0.789 -0.372 -3.207; C -0.141 -0.853 -2.102; C -0.652 -2.269 -2.341; H 1.067 0.676 -3.074; H 1.715 -0.955 -3.224; H 0.333 -0.469 -4.199; H -1.020 -0.188 -2.103; H 0.169 -2.993 -2.315; H -1.374 -2.571 -1.579; H -1.138 -2.371 -3.317; C 2.078 2.021 -0.341; C 0.570 1.890 -0.172; C 0.078 2.732 1.001; H 2.447 1.478 -1.214; H 2.376 3.069 -0.457; H 2.611 1.636 0.534; H 0.089 2.262 -1.084; H 0.509 2.391 1.948; H -1.009 2.696 1.109; H 0.362 3.784 0.883; N 1.565 -1.263 -0.017; H 0.847 -1.183 -1.112; H 1.536 -2.123 0.511; H 2.511 -0.909 -0.044"}}, "rates": {"method": "Transition-state theory for this one path, with no tunnelling or recrossing, for a free precursor molecule in 100 Pa of the co-reactant. It's capped where the step or its reverse would outrun the collisions of hard spheres 5 Å across. Where the two bind by over about 90 kJ/mol, most of the precursor can be held as their complex, and reacts more slowly than this. It's the forward rate alone, in the high-pressure limit, so a small molecule at a reactor's pressure can be far slower, and a surface far faster. The rates aren't checked against measurements, and an error of 10 kJ/mol changes one 8-fold at 300 °C. The methods share their entropies, whose error can be tenfold too, and isn't in the spread.", "200 °C": {"log10_of_the_rate_per_s": {"ωB97M-V": -4.8, "PBE0-D3(BJ)": -3.4, "r²SCAN-D4": -2.6, "ωB97M(2)": -4.8, "CCSD(T)": -4.8}, "spread_across_methods_in_powers_of_ten": 2.2, "in_ωB97M-V": {"set_by": "the saddle", "ΔH_kJ_per_mol": 62, "log10_of_the_prefactor_of_exp(−ΔH/RT)_per_s": 2.1}}, "300 °C": {"log10_of_the_rate_per_s": {"ωB97M-V": -3.5, "PBE0-D3(BJ)": -2.3, "r²SCAN-D4": -1.7, "ωB97M(2)": -3.5, "CCSD(T)": -3.5}, "spread_across_methods_in_powers_of_ten": 1.8, "in_ωB97M-V": {"set_by": "the saddle", "ΔH_kJ_per_mol": 63, "log10_of_the_prefactor_of_exp(−ΔH/RT)_per_s": 2.2}}, "400 °C": {"log10_of_the_rate_per_s": {"ωB97M-V": -2.6, "PBE0-D3(BJ)": -1.6, "r²SCAN-D4": -1.1, "ωB97M(2)": -2.6, "CCSD(T)": -2.6}, "spread_across_methods_in_powers_of_ten": 1.5, "in_ωB97M-V": {"set_by": "the saddle", "ΔH_kJ_per_mol": 64, "log10_of_the_prefactor_of_exp(−ΔH/RT)_per_s": 2.4}}}, "species": [{"species": "Ga(iPr)3", "name": "triisopropylgallium", "formula": "C9H21Ga", "spin": "singlet", "starts_relaxed": {"by the learned potential": 40, "by DFT, until clearly higher": 2}, "in_PBE0-D3(BJ)": {"bonds_to_the_centre": [{"ligand": "iPr", "count": 3, "distances_Å": {"Ga–C": 1.987}, "bond_order": 0.83, "relaxed_force_constant_N_per_m": 206, "ligand's_intrinsic_charge_e": -0.28}], "angles_degrees": {"C–Ga–C": [120]}, "centre's_charge_e": {"intrinsic": 0.83, "Bader": 1.26}, "dipole_moment_D": 0.34, "highest_filled_level_eV": -6.44, "orbital_gap_eV": 5.68, "zero_point_energy_kJ_per_mol": 730.8, "entropy_at_298_K_J_per_mol_K": 516, "strongest_harmonic_infrared_bands_[cm⁻¹,km/mol]": [[541, 77], [1494, 43], [3010, 346], [3073, 228], [3100, 179]], "atoms_Å": "Ga 0.000 0.000 0.000; C -1.049 0.108 2.748; C -1.112 -0.727 1.478; C -0.686 -2.171 1.747; H -1.403 1.130 2.590; H -0.027 0.178 3.131; H -1.661 -0.329 3.547; H -2.147 -0.747 1.118; H 0.353 -2.229 2.086; H -1.299 -2.625 2.535; H -0.776 -2.804 0.861; C 0.890 -1.678 -2.147; C -0.237 -0.690 -1.848; C -1.600 -1.323 -2.090; H 1.880 -1.228 -2.035; H 0.850 -2.549 -1.486; H 0.820 -2.060 -3.173; H -0.120 0.165 -2.524; H -1.775 -2.167 -1.417; H -2.418 -0.616 -1.939; H -1.686 -1.708 -3.114; C 2.016 1.983 -0.820; C 1.499 1.240 0.404; C 2.619 0.448 1.079; H 1.246 2.603 -1.284; H 2.855 2.642 -0.565; H 2.377 1.291 -1.586; H 1.123 1.972 1.129; H 3.025 -0.323 0.417; H 2.285 -0.049 1.994; H 3.457 1.101 1.352"}}, {"species": "NH3", "name": "ammonia", "formula": "H3N", "smiles": "N", "spin": "singlet"}, {"species": "Ga(iPr)2(NH2)", "name": "amidodiisopropylgallium", "formula": "C6H16GaN", "spin": "singlet", "starts_relaxed": {"by the learned potential": 32, "by DFT, until clearly higher": 3}, "in_PBE0-D3(BJ)": {"bonds_to_the_centre": [{"ligand": "iPr", "count": 2, "distances_Å": {"Ga–C": 1.977}, "bond_order": 0.84, "relaxed_force_constant_N_per_m": 216, "ligand's_intrinsic_charge_e": -0.27}, {"ligand": "NH2", "count": 1, "distances_Å": {"Ga–N": 1.819}, "bond_order": 1.07, "relaxed_force_constant_N_per_m": 351, "ligand's_intrinsic_charge_e": -0.32}], "angles_degrees": {"C–Ga–C": [128], "C–Ga–N": [116]}, "centre's_charge_e": {"intrinsic": 0.86, "Bader": 1.38}, "dipole_moment_D": 0.24, "highest_filled_level_eV": -6.61, "orbital_gap_eV": 6.24, "zero_point_energy_kJ_per_mol": 555.4, "entropy_at_298_K_J_per_mol_K": 469, "strongest_harmonic_infrared_bands_[cm⁻¹,km/mol]": [[679, 81], [703, 76], [3014, 163], [3078, 140], [3106, 112]], "atoms_Å": "Ga 0.000 0.000 0.000; C 0.003 -0.165 2.914; C 0.879 0.279 1.748; C 2.261 -0.359 1.814; H 0.476 0.065 3.876; H -0.171 -1.245 2.897; H -0.975 0.322 2.904; H 1.006 1.367 1.821; H 2.206 -1.447 1.719; H 2.751 -0.145 2.772; H 2.921 0.005 1.023; C -2.613 -1.212 0.253; C -1.939 -0.001 -0.389; C -2.227 0.055 -1.884; H -3.693 -1.205 0.068; H -2.466 -1.246 1.334; H -2.228 -2.150 -0.160; H -2.350 0.901 0.080; H -1.821 -0.820 -2.399; H -1.798 0.942 -2.356; H -3.306 0.067 -2.079; N 1.097 -0.312 -1.418; H 0.775 -0.438 -2.362; H 2.098 -0.384 -1.361"}}, {"species": "C3H8", "name": "propane", "formula": "C3H8", "smiles": "CCC", "spin": "singlet"}], "run_times": ["search over shapes, conformers and spins, with the learned potential OrbMol-v2, 4 runs (4 to 31 atoms): 11 to 309 s each on 4 vCPUs (AMD EPYC).", "PBE0-D3(BJ) relaxations and vibrations, in the DFT code (31 atoms): 220 s on 16 vCPUs (AMD EPYC).", "single points in four functionals, with PBE0's charges and bond orders, in the DFT code, 2 runs (31 to 35 atoms): 136 to 203 s each on 16 vCPUs (AMD EPYC).", "PBE0-D3(BJ) relaxations and vibrations, in the DFT code, 2 runs (4 to 11 atoms): 7 to 12 s each on 4 vCPUs (AMD EPYC).", "single points in four functionals, with PBE0's charges and bond orders, in the DFT code, 2 runs (4 to 11 atoms): 15 to 34 s each on 4 vCPUs (AMD EPYC).", "PBE0-D3(BJ) relaxations and vibrations, in the DFT code (24 atoms): 272 s on 8 vCPUs (AMD EPYC).", "single points in four functionals, with PBE0's charges and bond orders, in the DFT code (24 atoms): 173 s on 8 vCPUs (Intel Xeon).", "CCSD(T) in a triple-zeta basis, and MP2 in a quadruple-zeta one, in the DFT code, 2 runs (31 to 35 atoms): 43 to 71 s each on one H200.", "CCSD(T) in a triple-zeta basis, and MP2 in a quadruple-zeta one, in the DFT code (4 atoms): 3 s on 4 vCPUs (AMD EPYC).", "CCSD(T) in a triple-zeta basis, and MP2 in a quadruple-zeta one, in the DFT code (24 atoms): 388 s on 32 vCPUs (AMD EPYC).", "CCSD(T) in a triple-zeta basis, and MP2 in a quadruple-zeta one, in the DFT code (11 atoms): 12 s on 8 vCPUs (AMD EPYC).", "search for the saddle point, with the learned potential OrbMol-v2 (35 atoms): 1,388 s on 4 vCPUs (AMD EPYC).", "PBE0-D3(BJ) saddle search and vibrations, in the DFT code (35 atoms): 158 s on 16 vCPUs (AMD EPYC)."]}